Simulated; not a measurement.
{"formula": "HfFe4Rh", "space_group": "F-43m", "property": "electric field gradients and quadrupole couplings", "method": {"name": "r²SCAN", "program": "dft", "known_error": "In our tests on 74 crystals, none a known magnet or with a U, 83 quadrupole couplings lay typically 10% from the measured ones, but small ones can be far off, and in four salts with nearly degenerate d orbitals Fe's Mössbauer splittings were mostly 1.6 to 3 times too large."}, "notes": ["The gradients are for atoms at rest. Vzz is the tensor's principal value of largest size.", "Spin–orbit coupling is left out, which can move the gradients at and beside Hf. In our tests it moved some heavy elements' by next to nothing, and Bi's in Bi₂Se₃ by over half.", "The gradients are those of the magnetic state, whose order, uneven filling of the orbitals or slight distortion can give a site a gradient or an asymmetry that the structure's symmetry forbids. Where it makes a site's atoms differ, the largest is given.", "The remaining notes are on the crystal's structure and ground state.", "r²SCAN puts the magnetic metals Cr, Fe and Co too low in energy beside many of their compounds, so one that has been made can seem unstable, most of all where that element is among its competing phases.", "The magnetic orders were compared without spin–orbit coupling, which is strong on Rh, and can change which is lowest.", "r²SCAN can give a metal moments that are too large, or that the real one lacks, and can choose the wrong order."], "structure": {"cell": {"a": 6.873}, "sites": [["Hf", "4a", 0, 0, 0], ["Fe", "16e", 0.6246, 0.6246, 0.6246], ["Rh", "4c", 0.25, 0.25, 0.25]], "relaxed_in": "r²SCAN", "starting_structure": "a calculated one from the Alexandria database"}, "values": {"sites": {"Hf": {"Vzz_1e21_V_per_m2": 0.0}, "Fe": {"Vzz_1e21_V_per_m2": -6.15, "asymmetry": 0.0, "Vzz_axis": "along ⟨111⟩"}, "Rh": {"Vzz_1e21_V_per_m2": 0.0}}}, "ground_state": {"method": "r²SCAN", "program": "dft", "energy_above_hull_meV_per_atom": 99, "magnetic_order": "ferromagnetic"}, "notes_on_the_results": {"notes": ["Among the atoms of Fe, Vzz lies along 4 different directions.", "By Löwdin's projections, Fe's d orbitals hold 6.74 electrons, and dxy + dx²−y² − (dxz + dyz)/2 − dz² is −0.11, with z along the axis of Vzz. These counts move charge from anions to cations, so they compare only between sites with like neighbours, and to about 0.03 electron. A positive imbalance makes Vzz more positive, but uneven p orbitals, which aren't counted, often outweigh it."]}, "run_times": {"this_property": ["r²SCAN single point with electric field gradients (6 atoms, 17×17×17 k-mesh, spin-polarised): 31 s on 16 vCPUs (Intel Xeon).", "r²SCAN single point with electric field gradients (6 atoms, 13×13×13 k-mesh, spin-polarised): 94 s on 4 vCPUs (Intel Xeon).", "r²SCAN single point (6 atoms, 10×10×10 k-mesh, spin-polarised): 67 s on 4 vCPUs (Intel Xeon).", "Together these used 19 vCPU-minutes."]}}